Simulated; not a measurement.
{"formula": "Rb2VO3", "space_group": "Cmcm", "property": "effective masses", "method": {"name": "r²SCAN+U without spin–orbit coupling or phonons, as the bare bands' conductivity masses, averaged over each edge's carriers at 300 K", "program": "The DFT code and BoltzTraP2 26.3.1"}, "notes": ["A carrier's mass is the harmonic mean over directions.", "The distance to the next band is the least at one k-point, among the states within 0.1 eV of the edge.", "A density-of-states mass is that of one band with both spins which would hold as many carriers.", "The moments are held in their order, which a real crystal may have lost at 300 K. Another order, even of nearly the same energy, can halve or double a heavy mass.", "Values are capped at 50 mₑ. A heavier mass is only rough, and the interpolation's noise can make it far too light.", "These masses can depend strongly on the U, and with the same U two codes differed by a quarter in one of our tests. Real carriers in such a crystal may hop as small polarons, which are left out.", "Coordinates of k are in the reciprocal axes of the conventional cell.", "The remaining notes are on the crystal's structure and ground state.", "r²SCAN+U can choose the wrong magnetic order, or give one to a crystal that really has none.", "A U can give moments to a compound with one d electron that really has none, as it does the metal SrVO₃, and VO₂, whose ions really pair."], "caution": "Some of these results are doubtful; see the notes after them.", "structure": {"cell": {"a": 10.349, "b": 7.274, "c": 5.429}, "sites": [["Rb", "8g", 0.1639, 0.1536, 0.25], ["V", "4c", 0, 0.5868, 0.25], ["O", "4c", 0, 0.8222, 0.25], ["O", "8e", 0.3815, 0, 0]], "relaxed_in": "r²SCAN+U (U = 1 eV on V)", "starting_structure": "a calculated one from the Open Quantum Materials Database"}, "values": {"electron_mass_mₑ": 1.9, "electron_masses_by_direction_mₑ": {"along c": 0.93, "along b": 2.7, "along a": 7.0}, "electron_density_of_states_mass_mₑ": 1.6, "effective_density_of_conduction_states_at_300_K_per_cm3": 5.1e+19, "conduction_bottom_at": "zone-boundary point k = (1, 0, 0)", "distance_to_the_next_conduction_band_of_its_spin_eV": 0.26, "distance_to_the_conduction_bottom_of_the_other_spin_eV": 0.51, "hole_mass_mₑ": 43, "hole_masses_by_direction_mₑ": {"along c": 17, "along b": "over 50", "along a": "over 50"}, "hole_density_of_states_mass_mₑ": 23, "effective_density_of_valence_states_at_300_K_per_cm3": 2.8e+21, "valence_top_at": "near k = (0, 0, 0.43)", "distance_to_the_next_valence_band_of_its_spin_eV": 0.0, "distance_to_the_valence_top_of_the_other_spin_eV": 1.89}, "ground_state": {"method": "r²SCAN+U", "program": "dft", "energy_above_hull_meV_per_atom": 20, "magnetic_order": "ferromagnetic", "kind_of_order_is_decided_in_this_method": false}, "notes_on_the_results": {"notes": ["Holes, whose edge lies at a point near k = (0, 0, 0.43): 17.2 mₑ along c, 150 along b and 170 along a, with a harmonic mean of 42.7. Their density-of-states mass, that of one band with both spins which would hold as many carriers as all their valleys do, is 23.4 mₑ. At the edge's own wavevector, the next band of its spin lies 0.02 eV lower. Among the states within 0.1 eV of the edge, that vertical distance falls to zero. The other spin's edge lies about 1.89 eV lower.", "The gap of these bands, 1.94 eV, is well under HSE06's, 3.47, but HSE06 can overstate the gaps of such compounds, so either may be the nearer.", "The remaining notes are on the crystal's structure and ground state.", "The magnetic order is undecided, since the lowest states are too close to rank with confidence.", "The gap depends on the order: in r²SCAN+U and on the same k-points, another state, with opposed spins and no net moment, has a gap that is 0.06 eV wider."], "on_the_method": {"known_error": "We have no test on magnets or on bands as narrow as its holes', whose masses depend strongly on the functional and the U, and whose real carriers often hop as small polarons."}}, "run_times": {"this_property": ["r²SCAN+U single point with band energies, 5 runs (12 atoms, 192 k-points, spin-polarised): from 13 s (bands at 54 k-points) to 64 s (bands at 320 k-points) on 16 vCPUs (Intel Xeon), summing to 3.0 min.", "r²SCAN+U single point with band energies (12 atoms, 192 k-points, bands at 1 k-point, spin-polarised): 29 s on 4 vCPUs (Intel Xeon).", "BoltzTraP2, band interpolation and Boltzmann transport (12 atoms, 6 bands, 481 irreducible k-points): 7 s on 4 vCPUs (Intel Xeon).", "Together these used 50 vCPU-minutes."]}}